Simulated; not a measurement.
{"formula": "CrF3·2H2O", "space_group": "P2_1/c", "property": "band gap", "method": {"name": "HSE06, without phonons or spin–orbit coupling", "program": "dft", "known_error": "In our tests on 44 magnetic insulators of 3d metals, HSE06 missed the measured gap, mostly an edge of absorption, by 0.7 eV on average, and was usually too wide."}, "notes": ["Excitations within a partly filled d shell can absorb light far below this gap.", "Coordinates of k are in the reciprocal axes of the conventional cell.", "The remaining notes are on the crystal's structure and ground state.", "r²SCAN+U+rVV10 can choose the wrong magnetic order, or give one to a crystal that really has none."], "structure": {"cell": {"a": 5.312, "b": 9.62, "c": 7.029, "beta": 108.09}, "sites": [["Cr", "2a", 0, 0, 0], ["Cr", "2d", 0.5, 0, 0.5], ["O", "4e", 0.1218, 0.1624, 0.8788], ["O", "4e", 0.2476, 0.6277, 0.0677], ["H", "4e", 0.2249, 0.1454, 0.7858], ["H", "4e", 0.2232, 0.2319, 0.9761], ["H", "4e", 0.2518, 0.6292, 0.2093], ["H", "4e", 0.2571, 0.7251, 0.0257], ["F", "4e", 0.2561, 0.6165, 0.4427], ["F", "4e", 0.2365, 0.0527, 0.2557], ["F", "4e", 0.3903, 0.1497, 0.6303]], "relaxed_in": "r²SCAN+U+rVV10 (U = 1 eV on Cr)", "starting_structure": "a guess, made by putting other elements into another crystal's structure, and relaxing or resizing it with learned potentials"}, "values": {"band_gap_eV": 5.48, "gap_type": "indirect, but nearly direct", "valence_top_at": "zone-boundary point k = (0.5, 0.5, 0)", "conduction_bottom_at": "Γ", "least_direct_gap_eV": 5.51, "least_direct_gap_at": "zone-boundary point k = (0.5, 0.5, −0.5)", "sizes_of_the_largest_moments_within_atomic_spheres_μB": {"Cr": 2.42}}, "ground_state": {"method": "r²SCAN+U+rVV10", "program": "dft", "energy_above_hull_meV_per_atom": 0, "band_gap_eV": 3.72, "magnetic_order": "antiferromagnetic"}, "run_times": {"this_property": ["HSE06 single point with band energies (40 atoms, 18 k-points, bands at 10 k-points, spin-polarised): 87 s on 16 vCPUs (Intel Xeon)."]}}